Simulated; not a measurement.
{"formula": "C12H10O2S2", "space_group": "P2_1/c", "property": "Bader charges", "method": {"name": "r²SCAN+rVV10, with Bader's analysis of the density", "program": "our DFT code", "known_error": "In our tests on over 100 crystals, our DFT code's and VASP's mean charges of an element differed by 0.01 e in the median, and by about 0.3 e at most, in perchlorates, where our DFT code's match a calculation with all the electrons."}, "notes": ["Sites are numbered by element in the order of the structure's list, and are given only where an element's atoms differ by 0.05 e or more.", "A Bader charge is not an oxidation state: in a salt it's usually smaller, and in an alloy it also counts how the atoms share the space.", "Our own script averages the atoms' charges, and gives any maximum of the density on a bond between two like atoms of a non-metal or metalloid to those atoms."], "caution": "The crystal's structure or ground state is in some doubt; see the notes after the results.", "values": {"mean_charges_e": {"C": 0.07, "H": 0.06, "O": -1.17, "S": 0.41}, "charges_of_unlike_sites_e": {"C1": 0.99, "C2": -0.23, "C3": -0.31, "C4": 0.01, "C5": -0.02, "C6": 0.0, "H1": 0.06, "H2": 0.12, "H3": 0.04, "H4": 0.08, "H5": 0.02}, "mean_basin_volumes_Å3": {"C": 10.1, "H": 6.7, "O": 15.8, "S": 22.8}}, "structure": {"cell": {"a": 9.324, "b": 4.941, "c": 13.679, "beta": 122.14}, "sites": [["C", "4e", 0.0717, 0.0894, 0.006], ["C", "4e", 0.1532, 0.221, 0.6008], ["C", "4e", 0.2542, 0.5581, 0.2745], ["C", "4e", 0.2741, 0.0299, 0.6154], ["C", "4e", 0.3288, 0.6296, 0.2144], ["C", "4e", 0.3413, -0.004, 0.5386], ["H", "4e", 0.2386, 0.5322, 0.949], ["H", "4e", 0.2731, 0.6464, 0.3527], ["H", "4e", 0.4086, 0.1779, 0.5392], ["H", "4e", 0.4201, 0.7915, 0.2397], ["H", "4e", 0.4276, 0.6765, 0.0671], ["O", "4e", 0.1127, 0.0678, 0.9345], ["S", "4e", 0.1136, 0.1988, 0.7109]], "relaxed_in": "r²SCAN+rVV10", "starting_structure": "a measured one from the Crystallography Open Database"}, "ground_state": {"method": "r²SCAN+rVV10", "program": "our DFT code", "energy_above_hull_meV_per_atom": 209, "magnetic_order": "none"}, "notes_on_the_results": {"notes": ["The remaining notes are on the crystal's structure and ground state.", "Its volume ends 9% smaller than in the measured structure from which it began. The calculation leaves out thermal and zero-point expansion.", "In our tests on crystals of molecules, so narrow a gap in r²SCAN+rVV10 was typically 25 to 40% narrower than HSE06's, which may itself be too narrow."]}, "run_times": {"this_property": ["Our DFT code, r²SCAN+rVV10 single point with Bader charges (52 atoms, 84 k-points): 29 s on 16 vCPUs (AMD EPYC)."]}}